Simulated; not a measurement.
{"formula": "CrTi2O5", "space_group": "P-1", "property": "magnetic ordering temperature, exchange couplings and magnons", "method": {"name": "r²SCAN linear response, with a classical Monte Carlo", "program": "The DFT code and UppASD 6.0.2"}, "notes": ["These values belong to the calculated collinear order, which may well not be the real one, and another order would have others.", "The spins are turned slightly, with all the electrons free to relax, and the energy is mapped on E = −Σ J e·e over pairs of unit vectors, so a positive J favours parallel spins.", "The response leaves out the U with which the crystal was relaxed.", "The model leaves out anisotropy, which can hold a collinear order against a small gain.", "The Curie–Weiss temperature is much rougher than an ordering temperature, and can have the wrong sign where couplings compete.", "A coupling's neighbours are the number of such pairs that an atom of its first site has, on average.", "An element's sites are numbered as they come in the structure.", "The remaining notes are on the crystal's structure and ground state.", "In our tests on oxides, the gap in r²SCAN with a U missed measured ones by 0.5 eV on average, and was about as often too wide as too narrow.", "r²SCAN+U can choose the wrong magnetic order, or give one to a crystal that really has none.", "With a U, an order of the d orbitals can distort a crystal far more than it really does."], "caution": "Some of these results are doubtful; see the notes after them.", "structure": {"cell": {"a": 5.026, "b": 5.701, "c": 7.045, "alpha": 70.37, "beta": 89.7, "gamma": 64.17}, "sites": [["Cr", "1a", 0, 0, 0], ["Cr", "1b", 0, 0, 0.5], ["Ti", "2i", 0.36, 0.2704, 0.2731], ["Ti", "2i", 0.3753, 0.2655, 0.7734], ["O", "2i", 0.0485, 0.6176, 0.1532], ["O", "2i", 0.1923, 0.008, 0.2483], ["O", "2i", 0.2553, 0.1692, 0.5427], ["O", "2i", 0.3463, 0.6326, 0.6559], ["O", "2i", 0.4126, 0.8533, 0.9346]], "relaxed_in": "r²SCAN+U (U = 1 eV on Cr and 1.4 eV on Ti)", "starting_structure": "a calculated one from the Materials Project"}, "values": {"neel_temperature_K": null, "mean_field_temperature_K": null, "curie_weiss_temperature_K": -17, "model_keeps_the_order": false, "magnon_bandwidth_meV": null, "mean_spins_with_what_they_induce_μB": {"Cr1": 2.91, "Cr2": 2.97, "Ti2": 0.89}, "chief_couplings": [{"pair": "Cr1–Ti2", "distance_Å": 3.0, "neighbours": 2, "spins": "opposed", "J_meV": -27.1}, {"pair": "Cr1–Ti2", "distance_Å": 3.04, "neighbours": 2, "spins": "parallel", "J_meV": 2.2}, {"pair": "Ti2–Ti2", "distance_Å": 3.34, "neighbours": 1, "spins": "opposed", "J_meV": 1.7}, {"pair": "Ti2–Ti2", "distance_Å": 5.33, "neighbours": 1, "spins": "parallel", "J_meV": -7.8}, {"pair": "Cr1–Cr2", "distance_Å": 3.52, "neighbours": 2, "spins": "parallel", "J_meV": 2.5}, {"pair": "Cr2–Ti2", "distance_Å": 3.54, "neighbours": 2, "spins": "parallel", "J_meV": 2.4}, {"pair": "Cr2–Ti2", "distance_Å": 3.69, "neighbours": 2, "spins": "opposed", "J_meV": 1.6}, {"pair": "Cr2–Ti2", "distance_Å": 3.75, "neighbours": 2, "spins": "parallel", "J_meV": 7.0}]}, "ground_state": {"method": "r²SCAN+U", "program": "dft", "energy_above_hull_meV_per_atom": 0, "magnetic_order": "antiferromagnetic", "kind_of_order_is_decided_in_this_method": false}, "notes_on_the_results": {"notes": ["In this calculation it is an insulator, with a gap of 0.17 eV. That is judged on a k-mesh, between whose points so narrow a gap may close. The moment on Ti1 (0.13 μB) counts as induced, and not as a spin. Induced moments are by Hirshfeld's partitioning.", "All of one atom's couplings add up to: Cr1 +67.3, Cr2 +18.5, Ti2 +26.6 meV. In such a sum each counts as positive where it favours this order. The model fades them out between 7 and 14 Å, and each sum is of the faded ones, though the chief couplings are given whole. In the model, parallel spins lie 23 meV per spin above this order, with the structure held.", "Cooled in UppASD, the model ends in a spiral or canted state, 3.4 meV per spin below this order. That gain is 16.3% of the cooled state's energy. In that state the Cr1–Ti2 pairs at 3.04 Å that are parallel in this order have a mean cosine of +0.11, and the Ti2–Ti2 pairs at 5.33 Å that are parallel in this order have a mean cosine of −0.98.", "In a classical Monte Carlo (UppASD) the cooled state orders at 59 K, against 178 K in mean field. Since that state isn't the collinear order that was calculated, neither of its temperatures is given as a value. Couplings from small turns may not hold so far from the calculated order, so they suggest only that turning some spins would lower it.", "The response is on a k-mesh of 90 points, with a smearing of 0.05 eV. The DFT code warned that this smearing is too wide for a gap on that mesh, so the couplings may be far from those at 0 K.", "With the same couplings, quantum spins that all had one S would have mean-field and Curie–Weiss temperatures (S + 1)/S times as large as these classical ones. But the model's moments differ in size, and if the real spins do too, no such factor holds.", "For Cr, Mn, Fe and Ni, r²SCAN's couplings are usually too strong (judging by Alaei et al., arXiv:2504.15764). Classical spins order too low, which partly hides that in the temperature.", "The model couldn't be checked against the crystal's own energy with parallel spins.", "The remaining notes are on the crystal's structure and ground state.", "The crystal's relaxation began in space group C2/c with 16 atoms in the primitive cell, and didn't keep that symmetry.", "The lowest calculated mixture of competing phases rests on the fitted energy of Cr, with which that metal's compounds are usually off by 0.1 eV for each of its atoms, and seldom by over 0.3. Alloys and other metal-rich compounds of Cr are left out in r²SCAN+U, and one of them might lower the mixture.", "Against the structure on which the magnetic orders were first compared, the lowest one's relaxation strains the crystal by up to 1.0% and shifts atoms by up to 0.09 Å."]}, "run_times": {"this_property": ["r²SCAN single point (32 atoms, 60 k-points, spin-polarised, light settings): 27 s on 16 vCPUs (AMD EPYC).", "r²SCAN single point with exchange couplings (32 atoms, 90 k-points, spin-polarised): 4.2 min on 16 vCPUs (Intel Xeon).", "UppASD, classical Heisenberg Monte Carlo temperature scan with the model's ground state (8 spins and 1,068 couplings per cell, supercells of some thousands of spins): 6.0 min on 2 vCPUs (AMD EPYC).", "Together these used 86 vCPU-minutes."]}}